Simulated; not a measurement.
{"formula": "Ti6IrAl", "space_group": "Amm2", "property": "magnetic ground state among collinear orders", "method": {"name": "r²SCAN", "program": "dft", "known_error": "On metals with no moment on V to Ni or in an f shell in our tests, it told rightly whether a magnet has a net moment or is an antiferromagnet in 4 of 7, gave moments to 7 of 18 that have no magnetic order, and made weak magnets' moments several times too large. Its competing phases and elements may have used any of our builds. Put on one zero, their energies agreed within 0.13 meV per atom in nine of ten, but about one magnetic run in fifty ended in another state."}, "notes": ["The moments are spins alone, and a site's is that within a sphere whose radius is about 0.4 of its atom's shortest bond.", "A label such as Ti1 counts that element's sites, in the structure's order.", "The values with spin–orbit coupling rest on a further run, with no atom moved and the spins started along c. All the others leave it out."], "caution": "Some of these results are doubtful; see the notes after them.", "values": {"magnetic_order": "antiferromagnetic", "kind_of_order_is_decided_in_this_method": true, "net_moment_μB_per_formula_unit": 0.0, "site_moments_μB": {"Ti1": [1.1, -1.1], "Ti2": [1.12, -1.12], "Ti3": [0.17, -0.17], "Ti4": [0.32, -0.32], "Ir": [0.06, -0.06], "Al": [0.05, -0.05]}, "with_spin_orbit": {"sizes_of_spin_moments_μB": {"Ti": {"from": 0.17, "to": 1.11}}}, "without_it_on_the_same_k_points": {"sizes_of_spin_moments_μB": {"Ti": {"from": 0.17, "to": 1.12}}}, "list_of_orders": [{"order": "the ground state's order (spins opposed in all of the Ti1–Ti3 pairs at 2.72 Å, all of the Ti2–Ti4 pairs at 2.75 Å, none of the Ti1–Ti4 pairs at 2.81 Å and all of the Ti1–Ti2 pairs at 3.08 Å)", "energy_meV_per_magnetic_atom": -133}, {"order": "spins opposed in all of the Ti2–Ti4 pairs at 2.75 Å, none of the Ti1–Ti4 pairs at 2.81 Å and all of the Ti1–Ti2 pairs at 3.08 Å (0.3 to 1.1 μB on only half of the Ti)", "energy_meV_per_magnetic_atom": -103}, {"order": "spins opposed in all of the Ti1–Ti2 pairs at 3.08 Å (1.1 μB on only 1/3 of the Ti)", "energy_meV_per_magnetic_atom": -80}, {"order": "parallel spins", "energy_meV_per_magnetic_atom": 0}]}, "structure": {"cell": {"a": 4.477, "b": 6.447, "c": 9.015}, "sites": [["Ti", "2a", 0, 0, 0], ["Ti", "2b", 0.5, 0, 0.2342], ["Ti", "4d", 0, 0.2497, 0.243], ["Ti", "4e", 0.5, 0.2363, 0.4948], ["Ir", "2a", 0, 0, 0.4961], ["Al", "2b", 0.5, 0, 0.7544]], "relaxed_in": "r²SCAN", "starting_structure": "a calculated one from the Alexandria database"}, "ground_state": {"method": "r²SCAN", "program": "dft", "energy_above_hull_meV_per_atom": 61}, "notes_on_the_results": {"notes": ["By their coarse meshes of k-points, the list's energies can be several meV off.", "Spins are opposed in all of the Ti1–Ti2 pairs at 3.08 Å. The spins form alternating (012) layers, 1.8 Å apart. Only some starts reach its moments, and DFT often gives such a metal moments that the real one lacks, so this one's may not be real.", "This is the lowest state found from 19 collinear starts. The list's distances and energies, per magnetic atom, are from rougher runs with fewer k-points, on one structure close to the final one. With the two compared states relaxed and with the full k-points, this state lies 78 meV per magnetic atom below the state without moments. The list leaves out further states, from −27 up. The atoms that count as magnetic here are 1/3 of the Ti."]}}